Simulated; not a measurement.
{"formula": "AgMg2AlTe4", "space_group": "I-42m", "property": "point defect", "of": {"defect": "Ag vacancy"}, "method": {"name": "HSE06 supercell at one k-point, with the atoms held where r²SCAN+rVV10 left them after a search in PBEsol, and corrected for its size", "program": "VASP 6.6.1, with our DFT code for the band gap and the permittivities, and pydefect 0.10.1 for the correction", "known_error": "This sort of defect wasn't checked systematically, but donors' levels deeper than 0.1 eV were 0.3 eV from measured ones on average, and anion vacancies' 0.5 eV; it binds localised holes less deeply than our study in r²SCAN, by up to 2 eV in the widest gaps."}, "notes": ["Charges from +1 to −1 were calculated, in a supercell of 48 atoms whose images lie 11.9 Å apart. There, at one mean-value k-point, away from Γ, VASP relaxed eight defect structures with PBEsol, and then, with r²SCAN+rVV10, the best at each charge that the defect held. A relaxation stops, often at its first step in the second functional, once it is predicted to gain under 4 meV more in the first or 8 meV in the second, and that gain is counted. One that runs out of steps may have up to 50 meV left. The size correction (after Kumagai and Oba) uses a static permittivity of 8.0 to 8.1 by axis.", "The remaining notes are on the crystal's structure and ground state.", "r²SCAN+rVV10 puts Cu's and Ag's filled d levels too high, so such a compound's gap is typically 0.6 to 1.1 eV too narrow, and can close.", "With spin–orbit coupling a gap in r²SCAN+rVV10 is usually too narrow, so it needn't be nearer the real one than the gap without."], "caution": "Some of these results are doubtful; see the notes after them.", "structure": {"cell": {"a": 6.402, "c": 12.414}, "sites": [["Ag", "2a", 0, 0, 0], ["Mg", "4d", 0, 0.5, 0.25], ["Al", "2b", 0, 0, 0.5], ["Te", "8i", 0.2378, 0.2378, 0.3794]], "relaxed_in": "r²SCAN+rVV10", "starting_structure": "a calculated one from the Alexandria database"}, "values": {"host_band_gap_eV": 2.68, "stable_charges": [0, -1], "further_charges_may_be_stable": true, "transition_levels": [{"charges": "0/-1", "above_valence_band_eV": null, "below_conduction_band_eV": null}]}, "ground_state": {"method": "r²SCAN+rVV10", "program": "our DFT code", "energy_above_hull_meV_per_atom": 6, "magnetic_order": "none"}, "notes_on_the_results": {"notes": ["VASP then ran HSE06 on two of the defect's structures and on the perfect cell, with the atoms held. Those are the states that were stable in r²SCAN or might become so, and the hybrid hasn't tested any other charge. The valence-band top is the perfect cell's highest level, moved by r²SCAN's step from its k-point to the true top, and the gap of 2.7 eV is HSE06's by our DFT code. These values leave out spin–orbit coupling, which narrows the ground state's gap by 0.19 eV.", "As the Fermi level rises through the gap, the defect's charge goes from 0 to −1. (0/−1) isn't settled: at a charge of 0, the study in r²SCAN, with self-interaction taken out, traps its hole, and the hybrid binds it less than that study does, and by under 0.6 eV if at all, on a structure from that study. It isn't known whether the defect can turn positive.", "Counting from the valence-band top, the study from r²SCAN+rVV10's energies, in the same gap, has (0/−1) at 0.40 eV. That study's energy at a charge of 0 isn't plain r²SCAN's, whose self-interaction tends to spread a carrier. The trapped hole's energy is taken from its orbital, as calculated in the same structure without that carrier.", "At a charge of −1, its 4 nearest Te (at first 2.81 Å away) move about 0.15 Å inwards.", "With self-interaction taken out, the study in r²SCAN traps a hole 0.40 eV from the valence-band top, at a charge of 0. Methods can differ by half an eV or more on such a carrier, even on one structure.", "These further numbers aren't settled. A state at a charge of 0 isn't counted, since a carrier is bound less than in r²SCAN with its self-interaction taken out. If it is counted, then by HSE06's own states, at 0 and −1, (0/−1) lies 0.15 eV above the valence-band top. The energy of so spread a hole depends on the cell. At its one k-point, the perfect crystal's highest filled level lies 0.17 eV below the valence-band top, and the hole gains up to 0.09 eV by exchange with itself.", "No starting structure put a second hole into the first one's distortion, so a state with two may lie lower than any here, which would deepen its level or add one.", "HSE06 often makes so wide a gap too narrow, by a few tenths of an eV or, in the widest, by over 2 eV, so levels may lie further from one edge or both than is given, and one just inside the true gap may be missed."]}, "run_times": {"this_property": ["Our DFT code, r²SCAN single point, 2 runs (8 atoms): 10 s (36 k-points) and 26 s (147 k-points) on 4 vCPUs.", "Our DFT code, r²SCAN single point with band energies, 3 runs (8 atoms): from 5 s (75 k-points, bands at 4 k-points) to 17 s (36 k-points, bands at 39 k-points) on 4 vCPUs (Intel Xeon 6975P-C), summing to 30 s.", "Our DFT code, HSE06 single point with band energies (8 atoms, 75 k-points, bands at 3 k-points): 78 s on 16 vCPUs (AMD EPYC).", "Our DFT code, r²SCAN DFPT Γ-point phonons, permittivity and Born charges with their ground state (8 atoms, 75 k-points, 7×7×7 k-mesh for the density and further k-points of its own for the field's response): 43 s on 16 vCPUs (AMD EPYC).", "pydefect, finite-size charge corrections, 14 runs: 2 to 3 s each on 4 vCPUs, summing to 32 s.", "Its runs, timed or not, include those on the perfect crystal, and the semilocal search for the defect's structures."]}}